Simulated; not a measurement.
{"formula": "Y3Ni2Al6", "space_group": "Im-3m", "property": "relaxed structure and formation energy", "method": {"name": "r²SCAN", "program": "dft", "known_error": "On alloys and other crystals with few anions or none in our tests, it missed measured formation enthalpies by 0.05 eV per atom and volumes by 1.5% on average. Its competing phases and elements may have used any of our builds. Put on one zero, their energies agreed within 0.13 meV per atom in nine of ten, but about one magnetic run in fifty ended in another state."}, "notes": ["A learned potential took the relaxation's first steps, and DFT finished it. No distortion of lower symmetry was looked for, except any that an order of spins or orbitals brings, so the crystal may be unstable against one.", "The hull is built from a list of measured and predicted phases of these elements, in the same method. Most of those were relaxed by a learned potential and then loosely by DFT, which in a few left the potential's cell as it was.", "In our tests the cohesive energies of 22 transition metals missed by 0.4 eV per atom on average, and a compound carries its elements' errors in proportion.", "The states at the Fermi level are averaged over about 0.1 eV.", "The formation energy is relative to hcp Y (ferromagnetic in r²SCAN, unlike the real metal; the moments lower that metal by about 40 meV per Y atom), ferromagnetic fcc Ni and fcc Al.", "Our list of phases has no other structure of this formula, so none was compared."], "values": {"formation_energy_eV_per_atom": -0.55, "energy_above_hull_meV_per_atom": 103, "cohesive_energy_eV_per_atom": 4.48, "band_gap_eV": 0.0, "states_at_fermi_level_per_eV_per_atom": 0.28, "unenhanced_sommerfeld_coefficient_mJ_per_K2_per_mol_of_atoms": 0.65, "density_g_per_cm3": 4.53, "volume_Å3_per_atom": 18.18, "magnetic_order": "none", "dimensions_of_bonding": 3, "is_polar": false, "nearest_neighbours_Å": {"Ni–Al": 2.54, "Y–Al": 3.09}, "neighbours": {"Y": "8 Al (4 at 3.09 and 4 at 3.11 Å), 4 Ni at 3.29 Å and 4 Y at 3.54 Å", "Ni": "6 Al at 2.54 Å and 6 Y at 3.29 Å [icosahedron]", "Al": "2 Ni at 2.54 Å, 6 Al (4 at 2.68 and 2 at 3.17 Å) and 4 Y (2 at 3.09 and 2 at 3.11 Å)"}, "lowest_mixture_of_other_formulas": [{"formula": "YNiAl2", "space_group": "Cmcm", "share_of_atoms": 0.727, "formation_energy_eV_per_atom": -0.681, "structure_is_from": "the Materials Project"}, {"formula": "YAl2", "space_group": "Fd-3m", "share_of_atoms": 0.273, "formation_energy_eV_per_atom": -0.581, "structure_is_from": "the Materials Project"}], "energy_above_that_mixture_meV_per_atom": 103}, "structure": {"cell": {"a": 9.283}, "sites": [["Y", "12e", 0.2698, 0, 0], ["Ni", "8c", 0.25, 0.25, 0.25], ["Al", "24h", 0, 0.3295, 0.3295]], "relaxed_in": "r²SCAN", "before_relaxation": {"source": "a calculated one from the Alexandria database", "space_group": "Im-3m", "cell": {"a": 9.332}, "sites": [["Y", "12e", 0.2698, 0, 0], ["Ni", "8c", 0.25, 0.25, 0.25], ["Al", "24h", 0, 0.3294, 0.3294]]}}, "notes_on_the_results": {"notes": ["No lower state came from starting with parallel or opposed spins."]}, "run_times": {"relaxation_and_ground_state": ["The learned potential PET-OMat, first guess at the structure, which DFT may not use (22 atoms): 14 s on 4 vCPUs (Intel Xeon).", "r²SCAN single point, 4 runs (22 atoms): from 11 s (3×3×3 k-mesh, spin-polarised) to 17 s (6×6×6 k-mesh) on 4 vCPUs, summing to 50 s.", "r²SCAN single point, 6 runs (spin-polarised, light settings): from 5 s (22 atoms, 5×5×5 k-mesh) to 48 s (44 atoms, 54 k-points) on 16 vCPUs, summing to 1.7 min.", "r²SCAN relaxation (22 atoms, 5×5×5 k-mesh, 4 steps): 5 s on 16 vCPUs (AMD EPYC).", "r²SCAN single point with band energies (22 atoms, 5×5×5 k-mesh, bands at 29 k-points): 11 s on 16 vCPUs (Intel Xeon).", "Together these used 35 vCPU-minutes."]}}